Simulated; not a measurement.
{"formula": "Lu4Hf3O12", "space_group": "P-1", "property": "refractive index and optical absorption", "method": {"name": "r²SCAN by independent particles, moved to HSE06's gap, without excitons, local fields, phonons or spin–orbit coupling", "program": "dft", "known_error": "In our tests on 54 crystals with direct gaps over 1.2 eV, it missed the refractive index measured below the gap by 3% on average, while Abbe numbers were about a quarter too high, and absorption near the edge was often only half the measured."}, "notes": ["r²SCAN puts lutetium's filled 4f level too high, so it may form the valence top here or mix into it, where a real crystal's doesn't.", "The onsets share the error of HSE06's gap. In our tests on 19 crystals other than halides to which it gave over 6 eV, HSE06 missed the measured gap, mostly an edge of absorption, by 0.65 eV on average, and was usually too narrow.", "The remaining notes are on the crystal's structure and ground state.", "The gap in r²SCAN is typically 20 to 30% too narrow, by our tests.", "With spin–orbit coupling a gap in r²SCAN is usually too narrow, so it needn't be nearer the real one than the gap without."], "structure": {"cell": {"a": 6.237, "b": 6.259, "c": 6.438, "alpha": 99.86, "beta": 98.75, "gamma": 99.48}, "sites": [["Lu", "2i", 0.3063, 0.1349, 0.6112], ["Lu", "2i", 0.3882, 0.6986, 0.8662], ["Hf", "1a", 0, 0, 0], ["Hf", "2i", 0.1509, 0.6039, 0.3291], ["O", "2i", 0.0284, 0.6771, 0.8864], ["O", "2i", 0.0822, 0.9185, 0.3075], ["O", "2i", 0.1721, 0.4267, 0.5736], ["O", "2i", 0.3157, 0.0699, 0.941], ["O", "2i", 0.4142, 0.5812, 0.1787], ["O", "2i", 0.4149, 0.8116, 0.5681]], "relaxed_in": "r²SCAN", "starting_structure": "a guess, made by putting other elements into another crystal's structure, and relaxing or resizing it with learned potentials"}, "values": {"refractive_index_at_long_wavelengths": 1.99, "electronic_permittivity": 3.97, "refractive_index_at_589_nm": 2.02, "refractive_index_at_589_nm_by_polarisation": {"at 45° from c": 2.0, "at 43° from b": 2.02, "at 47° from b": 2.04}, "birefringence_at_long_wavelengths": 0.037, "birefringence_at_589_nm": 0.04, "abbe_number": 50, "onset_of_direct_absorption_at_1_per_μm_eV": 6.25, "onset_above_band_gap_eV": 0.05, "onset_of_direct_absorption_at_10_per_μm_eV": 6.73, "direct_absorption_at_589_nm_per_μm": 0, "efficiency_of_an_ideal_solar_cell_0.5_μm_thick_by_direct_absorption_percent": 0.0}, "ground_state": {"method": "r²SCAN", "program": "dft", "energy_above_hull_meV_per_atom": 0, "magnetic_order": "none"}, "notes_on_the_results": {"notes": ["Every transition is moved up by 1.17 eV, which makes the least direct gap 6.21 eV, as in HSE06. That is also its band gap, to within 0.02 eV.", "The transition across r²SCAN's least direct gap, at Γ, is allowed: its Kane energy 2|p|²/m is 1.63 eV, as a mean over polarisations. That is summed over the 2 transitions within about 0.03 eV of the lowest.", "Some polarisation reaches 1 per μm at 6.23 eV, and at 6.42 eV all of them do, a spread of 0.19 eV. The first polarisation lies at 41° from c and the last at 18° from a, 62° apart.", "Up to 13 eV, the mean ε₂, smoothed, has a peak of 5.8 at 10.8 eV."]}, "run_times": {"this_property": ["HSE06 single point with band energies (19 atoms, 3×3×3 k-mesh, bands at 6 k-points): 35 s on 16 vCPUs (AMD EPYC).", "r²SCAN single point with independent-particle optics, 2 runs (19 atoms, 96 k-points): 23 s (1 k-point for the optics, 70 empty bands) and 9.7 min (89 empty bands) on 16 vCPUs (AMD EPYC).", "Together these used 2.9 vCPU-hours."]}}